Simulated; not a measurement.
{"formula": "Sr2AgMoO6", "space_group": "P2_1/c", "property": "band gap and magnetic moments under pressure", "method": {"name": "r²SCAN, from cells of slightly less and more volume with the shape and atoms relaxed, at 0 K", "program": "dft", "known_error": "In our tests of r²SCAN on nine mostly stiff crystals without moments, the gap's dE/d ln V was on average 1.0 eV from the measured one and its dE/dP 7 meV per GPa, though a soft crystal's error per GPa can be many times that, and those tests say nothing of a magnet's slopes."}, "notes": ["The remaining notes are on the crystal's structure and ground state.", "r²SCAN can choose the wrong magnetic order, or give one to a crystal that really has none."], "caution": "Some of these results are doubtful; see the notes after them.", "values": {"gap_slope_with_pressure_meV_per_GPa": -5.3, "gap_slope_with_log_volume_eV": 0.62, "least_direct_gap_slope_with_log_volume_eV": 0.07, "log_moment_slope_with_log_volume": 0.28, "hydrostatic_bulk_modulus_GPa": 118}, "structure": {"cell": {"a": 5.785, "b": 5.99, "c": 9.704, "beta": 126.38}, "sites": [["Ag", "2a", 0, 0, 0], ["Sr", "4e", 0.2399, 0.0531, 0.749], ["Mo", "2d", 0.5, 0, 0.5], ["O", "4e", 0.1905, 0.1763, 0.4604], ["O", "4e", 0.2792, 0.7359, 0.4515], ["O", "4e", 0.3463, 0.0309, 0.2606]], "relaxed_in": "r²SCAN", "starting_structure": "a calculated one from the Alexandria database"}, "ground_state": {"method": "r²SCAN", "program": "dft", "energy_above_hull_meV_per_atom": 90, "band_gap_eV": 0.22, "magnetic_order": "antiferromagnetic"}, "notes_on_the_results": {"notes": ["With 1% less and more volume (steps of 0.01 in ln V), and the shape and atoms relaxed, in the same magnetic order, the pressure changes by +1.22 and −1.14 GPa, which is a bulk modulus of 118 GPa. Each 1% of volume changes a by 0.33%, b by 0.45% and c by 0.27%, and the angles too.", "The r²SCAN gap changes by −7 meV when squeezed and by +6 meV when stretched, so dE/d ln V is 0.62 eV and dE/dP is −5.3 meV per GPa.", "The least direct gap changes by −1 meV when squeezed and by 0 meV when stretched, so its dE/d ln V is 0.07 eV and its dE/dP is −0.6 meV per GPa.", "The integral of the spin density's size, which is 0.08 μB per atom, changes by −0.29% when squeezed and by +0.27% when stretched, so d ln m/d ln V is 0.28.", "In this method a strain lowers the structure's energy, so it is mechanically unstable, and these results are for it with its symmetry kept.", "A slope of under 1 eV in the volume is within the method's error, so even its sign is unsure.", "The remaining notes are on the crystal's structure and ground state.", "Without a U, the gap in r²SCAN of a compound with moments on an open d shell can be several times too narrow."]}, "run_times": {"this_property": ["r²SCAN relaxation in a fixed cell, 7 runs (40 atoms, 80 k-points, spin-polarised): from 50 s (2 steps) to 2.5 min (4 steps) on 16 vCPUs, summing to 11 min.", "r²SCAN single point with band energies, 3 runs (40 atoms, 80 k-points, bands at 97 k-points, spin-polarised): 98 s to 1.9 min each on 16 vCPUs, summing to 5.2 min.", "Together these used 4.3 vCPU-hours."]}}